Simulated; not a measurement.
{"formula": "ThOTe", "space_group": "P4/nmm", "property": "band gap", "method": {"name": "HSE06, without phonons or spin–orbit coupling, but for the values that name the coupling", "program": "dft", "known_error": "In our tests on 150 semiconductors to which it gave 1 to 4 eV, HSE06 missed the measured gap by 0.3 eV on average, and was up to about 1 eV too narrow in ionic ones."}, "notes": ["The change that spin–orbit coupling makes to the gap is from HSE06 made self-consistent with it.", "In our tests on 16 gaps under 4 eV, HSE06 with the coupling was 0.2 eV narrower than measured on average, and it can be 1 eV narrower in an ionic crystal."], "caution": "The crystal's structure or ground state is in some doubt; see the notes after the results.", "structure": {"origin_choice": 2, "cell": {"a": 4.041, "c": 8.969}, "sites": [["Th", "2c", 0.25, 0.25, 0.1466], ["O", "2a", 0.75, 0.25, 0], ["Te", "2c", 0.25, 0.25, 0.6724]], "relaxed_in": "r²SCAN", "starting_structure": "a measured one from the Crystallography Open Database"}, "values": {"band_gap_eV": 1.42, "gap_type": "direct", "valence_top_at": "Γ", "conduction_bottom_at": "Γ", "least_direct_gap_eV": 1.42, "band_gap_with_spin_orbit_eV": 1.06, "least_direct_gap_with_spin_orbit_eV": 1.06}, "measured": ["The measured optical gap is 1.45 eV, at an unstated temperature, by optical absorption, on a single crystal, taken here to be of the form with space group P4/nmm (Koscielski et al., Inorganic Chemistry, 2012).", "A measured optical gap includes the effect of vibrations, which usually narrow it, by as much as 1 eV in the widest gaps. The exciton's binding lowers it too, and only some calculations include that. It can lie above a calculated one where the gap is indirect or forbidden, or where it is read from a Tauc plot, which depends on the kind of transition that is assumed."], "ground_state": {"method": "r²SCAN", "program": "dft", "energy_above_hull_meV_per_atom": 0, "band_gap_eV": 1.1, "band_gap_with_spin_orbit_eV": 0.79, "magnetic_order": "none"}, "notes_on_the_results": {"notes": ["The remaining notes are on the crystal's structure and ground state.", "The crystal's relaxation moved far from the starting structure.", "Its volume ends 14% larger and its cell's c ends 19% longer than in the measured structure from which it began, which is beyond the usual error."]}, "run_times": {"this_property": ["HSE06 single point with band energies (6 atoms, 147 k-points, bands at 1 k-point): 22 s on 16 vCPUs (AMD EPYC).", "HSE06 single point (6 atoms, 32 k-points): 5 s on 16 vCPUs (AMD EPYC).", "HSE06+SOC single point (6 atoms, 32 k-points): 34 s on 16 vCPUs (Intel Xeon).", "Together these used 16 vCPU-minutes."]}}